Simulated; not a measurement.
{"formula": "Y2Zr8O19", "space_group": "P-4m2", "property": "Seebeck coefficient against doping and temperature", "of": {"carriers": "holes"}, "method": {"name": "Boltzmann equation at a constant relaxation time, on r²SCAN's bands with spin–orbit coupling", "program": "The DFT code and BoltzTraP2 26.3.1", "known_error": "In our only tests with gaps over 1 eV in r²SCAN, on three oxides and TiCoSb, whose gaps reach 2.2 eV, it fell short of all 14 measured coefficients, typically by a third. Our checks add no k-points between the lines that a note describes, so a value can occasionally be off by several times what they show, above all where many bands cross near an edge, as in a supercell."}, "notes": ["Each mass is that of one parabolic band with as many holes and the same conductivity or Seebeck coefficient.", "While one sign of carrier conducts, the coefficient depends on how the relaxation time changes with energy, and not on its length. The second set of values has scattering in proportion to the density of states, which in doped crystals missed measurements by more, nearly always falling short, and sometimes had the wrong sign.", "Doping only moves the Fermi level in the static crystal's bands, which is crude at 10²¹ per cm³. Phonon drag and polarons are left out, and whether the crystal can be so doped or so heated isn't calculated.", "The remaining notes are on the crystal's structure and ground state.", "The gap in r²SCAN is typically 20 to 30% too narrow, by our tests."], "caution": "Some of these results are doubtful; see the notes after them.", "values": {"net_doping_per_cm3": [1e+18, 1e+19, 1e+20, 1e+21], "seebeck_coefficient_microvolt_per_K": {"300 K": [685, 487, 288, 87], "600 K": [744, 546, 347, 151], "900 K": [784, 585, 387, 189]}, "seebeck_coefficient_with_scattering_by_density_of_states_microvolt_per_K": {"300 K": [715, 516, 316, 95], "600 K": [750, 551, 351, 139], "900 K": [775, 576, 377, 173]}, "seebeck_coefficient_by_axis_microvolt_per_K": {"a": {"300 K": [702, 503, 303, 90], "600 K": [752, 553, 354, 153], "900 K": [788, 590, 391, 191]}, "c": {"300 K": [null, null, null, null], "600 K": [null, null, null, null], "900 K": [null, null, null, null]}}, "conductivity_over_relaxation_time_1e18_per_ohm_m_s": {"300 K": [0.0031, 0.031, 0.31, 3.6], "600 K": [0.0036, 0.036, 0.36, 4.1], "900 K": [0.0041, 0.041, 0.41, 4.6]}, "conductivity_over_relaxation_time_by_axis_1e18_per_ohm_m_s": {"a": {"300 K": [0.0041, 0.041, 0.41, 5.3], "600 K": [0.0051, 0.051, 0.51, 6.0], "900 K": [0.0059, 0.059, 0.6, 6.8]}, "c": {"300 K": [null, null, null, null], "600 K": [null, null, null, null], "900 K": [null, null, null, null]}}, "fermi_level_below_the_valence_band_top_eV": {"300 K": [-0.16, -0.1, -0.03, 0.07], "600 K": [-0.34, -0.22, -0.1, 0.07], "900 K": [-0.54, -0.36, -0.17, 0.05]}, "conductivity_mass_in_electron_masses": {"300 K": [9.0, 9.0, 9.0, 7.8], "600 K": [7.9, 7.9, 7.8, 6.9], "900 K": [6.9, 6.9, 6.9, 6.2]}, "seebeck_mass_in_electron_masses": {"300 K": [4.4, 4.4, 4.3, 3.1], "600 K": [3.5, 3.5, 3.4, 3.1], "900 K": [3.2, 3.2, 3.1, 2.9]}, "highest_power_factor_over_relaxation_time_1e10_W_per_m_K2_s": {"300 K": 3.6, "600 K": 9.3, "900 K": 16}, "doping_at_that_power_factor_per_cm3": {"300 K": 4e+20, "600 K": 1e+21, "900 K": 1e+21}, "seebeck_coefficient_at_that_power_factor_microvolt_per_K": {"300 K": 168, "600 K": 151, "900 K": 189}, "gap_of_these_bands_eV": 2.71}, "structure": {"cell": {"a": 3.623, "c": 26.03}, "sites": [["Y", "2g", 0, 0.5, 0.4415], ["Zr", "2g", 0, 0.5, 0.0488], ["Zr", "2g", 0, 0.5, 0.2454], ["Zr", "2g", 0, 0.5, 0.6555], ["Zr", "2g", 0, 0.5, 0.8532], ["O", "1a", 0, 0, 0], ["O", "1b", 0.5, 0.5, 0], ["O", "1c", 0.5, 0.5, 0.5], ["O", "2e", 0, 0, 0.1017], ["O", "2e", 0, 0, 0.2028], ["O", "2e", 0, 0, 0.3031], ["O", "2e", 0, 0, 0.4022], ["O", "2f", 0.5, 0.5, 0.0942], ["O", "2f", 0.5, 0.5, 0.1898], ["O", "2f", 0.5, 0.5, 0.287], ["O", "2f", 0.5, 0.5, 0.3855]], "relaxed_in": "r²SCAN", "starting_structure": "a calculated one from the Alexandria database"}, "ground_state": {"method": "r²SCAN", "program": "dft", "energy_above_hull_meV_per_atom": 103, "magnetic_order": "none"}, "notes_on_the_results": {"notes": ["The holes are so heavy that they may hop rather than move in bands, which the calculation assumes.", "The bands have a gap of 2.71 eV, against a gap of 2.71 eV without spin–orbit coupling.", "The sums count the calculated bands' states within 1.2 eV of the band edges, with BoltzTraP2's limit on the Fermi function's argument (fd._FD_XMAX) set to 60. For the second set, our script finds the mean squared velocity at each energy in bins of 0.005 meV, on up to eight randomly shifted k-meshes.", "BoltzTraP2 interpolated the bands from 387 k-points that symmetry leaves distinct, and misses further points near the edges by about 1 meV. The crystal's lattice planes lie up to 26.0 Å apart, so each k-point near a band edge was put on a line of 16 across the zone, at right angles to those planes. As a check, the sums were repeated with lines of half as many, and with a Fourier series that is smoother from one line to the next, each time with other random shifts. That changes the given tables of Seebeck coefficients and conductivities by 2% or less, with a coefficient's size taken as at least 86 μV/K and at most 500. Any that it changes by over 5%, or doesn't give, is null, as is an axis's coefficient wherever its conductivity is. So is any mass or power factor that rests on one, or itself changes by over 10%, or whose best doping isn't settled.", "The values without an axis are for grains of all orientations side by side. It can conduct under 5% as well along c as it does at best, so the coefficient there is of little use.", "The highest power factor is sought among the dopings of 10¹⁷ to 10²¹ per cm³ that give the coefficient the carriers' own sign, and leave the Fermi level within 0.5 eV of the gap. At 600 and 900 K it is still rising at one of those limits."]}, "run_times": {"this_property": ["r²SCAN+SOC single point with band energies, 3 runs (29 atoms, 49 k-points): from 59 s (bands at 13 k-points) to 2.6 min (bands at 57 k-points) on 16 vCPUs (Intel Xeon), summing to 4.9 min.", "r²SCAN+SOC single point with band energies, 2 runs (29 atoms, 49 k-points, bands at 167 k-points): 4.1 to 4.9 min each on 16 vCPUs (Intel Xeon).", "BoltzTraP2, band interpolation and Boltzmann transport, 3 runs (29 atoms, 38 bands): from 37 s (215 irreducible k-points) to 2.1 min (387 irreducible k-points) on 4 vCPUs (AMD EPYC), summing to 4.4 min.", "Together these used 4.0 vCPU-hours."]}}